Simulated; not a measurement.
{"formula": "Cu2MnInS4", "space_group": "I-42m", "property": "electric field gradients and quadrupole couplings", "method": {"name": "r²SCAN", "program": "dft", "known_error": "In our tests on 74 crystals, none a known magnet or with a U, 83 quadrupole couplings lay typically 10% from the measured ones, but small ones can be far off, and in four salts with nearly degenerate d orbitals Fe's Mössbauer splittings were mostly 1.6 to 3 times too large."}, "notes": ["The gradients are for atoms at rest. Vzz is the tensor's principal value of largest size. A coupling is the size of eQVzz/h, for the isotope's tabulated quadrupole moment Q (Stone, IAEA, INDC(NDS)-0833, 2021).", "Spin–orbit coupling is left out, which can move the gradients at and beside In. In our tests it moved some heavy elements' by next to nothing, and Bi's in Bi₂Se₃ by over half.", "The gradients are those of the magnetic state, whose order, uneven filling of the orbitals or slight distortion can give a site a gradient or an asymmetry that the structure's symmetry forbids. Where it makes a site's atoms differ, the largest is given. An NQR line leaves out the hyperfine field of that order, which would split it.", "The remaining notes are on the crystal's structure and ground state.", "Without a U, r²SCAN can turn an insulating sulfide or selenide with moments into a metal, as r²SCAN did GaV₄S₈ in our tests, though most such metals had no gap in HSE06 either.", "r²SCAN can give a metal moments that are too large, or that the real one lacks, and can choose the wrong order."], "caution": "Some of these results are doubtful; see the notes after them.", "values": {"sites": {"Cu": {"Vzz_1e21_V_per_m2": -0.35, "asymmetry": 0.0, "Vzz_axis": "along c", "isotope": "63Cu", "quadrupole_coupling_size_MHz": 1.84, "highest_NQR_line_MHz": 0.918}, "Mn": {"Vzz_1e21_V_per_m2": -0.59, "asymmetry": 0.0, "isotope": "55Mn", "quadrupole_coupling_size_MHz": 4.68, "highest_NQR_line_MHz": 1.4}, "In": {"Vzz_1e21_V_per_m2": -0.16, "asymmetry": 0.0, "isotope": "115In", "quadrupole_coupling_size_MHz": 2.92, "highest_NQR_line_MHz": 0.487}, "S": {"Vzz_1e21_V_per_m2": 5.16, "asymmetry": 0.13, "isotope": "33S", "quadrupole_coupling_size_MHz": 8.66, "highest_NQR_line_MHz": 4.34}}}, "structure": {"cell": {"a": 5.453, "c": 10.813}, "sites": [["Cu", "4d", 0, 0.5, 0.25], ["Mn", "2a", 0, 0, 0], ["In", "2b", 0, 0, 0.5], ["S", "8i", 0.2402, 0.2402, 0.1353]], "relaxed_in": "r²SCAN", "starting_structure": "a calculated one from the Alexandria database"}, "ground_state": {"method": "r²SCAN", "program": "dft", "energy_above_hull_meV_per_atom": 7, "magnetic_order": "ferromagnetic"}, "notes_on_the_results": {"notes": ["At Cu, a coarser mesh of k-points changes the gradient by 15%.", "By Löwdin's projections, Cu's d orbitals hold 9.70 electrons, and dxy + dx²−y² − (dxz + dyz)/2 − dz² is −0.02, with z along the axis of Vzz. These counts move charge from anions to cations, so they compare only between sites with like neighbours, and to about 0.03 electron. A positive imbalance makes Vzz more positive, but uneven p orbitals, which aren't counted, often outweigh it.", "At Mn, In and S, a coarser mesh of k-points may change the gradient by up to a quarter, or by 0.04 × 10²¹ V/m² where it is small.", "The remaining notes are on the crystal's structure and ground state.", "The Mn ions lie on a symmetry axis and, by a rough count from the net moment, may have their d level partly filled. Uniform strains that split it led to no clearly lower state, but no run started from a Jahn–Teller distortion that alternates from ion to ion. So r²SCAN could have missed a gap that needs such a distortion, or an order of the orbitals or charges."]}, "run_times": {"this_property": ["r²SCAN single point with electric field gradients, 2 runs (8 atoms, spin-polarised): 33 s (1,152 k-points) and 75 s (15×15×15 k-mesh) on 16 vCPUs (AMD EPYC).", "r²SCAN single point (8 atoms, 600 k-points, spin-polarised): 72 s on 4 vCPUs (AMD EPYC).", "Together these used 34 vCPU-minutes."]}}